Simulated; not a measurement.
{"formula": "CoRh4ZnGa2", "space_group": "P4/mmm", "property": "orbital make-up of the electronic states", "method": {"name": "r²SCAN, with Löwdin's projections of the states", "program": "our DFT code", "known_error": "In our tests on 61 crystals, our DFT code and VASP agreed within 0.05 eV on a centre and 1 point on a share nine times in ten, but another choice of orbitals often changes a share by 10 to 60% of itself, and typically moves a centre by 0.1 eV, or by 0.3 for an early metal's d and 0.7 for a metal's p."}, "notes": ["Our DFT code projects the states on free atoms' orbitals, made orthogonal by Löwdin's method, and our own script averages over energy, so counts and shares are approximate.", "A shell's centre is the mean energy of the middle 80% of its filled states, over all its element's atoms, and its marks are the means around their 10% and 90% points. Its count includes its share of the bonds, so a formally empty shell has one too.", "In our tests against measurement (in arXiv:1505.05245 and arXiv:2007.11150), r²SCAN put the d states of Zn and Cd 1.6 to 3.2 eV too high.", "Energies are from the Fermi level, and states are counted down to −12 eV, or −17 for Zn 3d, Ga 4s and Ga 4p. A shell may have gaps between its marks, so its centre is a mean and needn't be a level. Weight in a distant band can pull a mark far out, and the centre too.", "Densities of states are of both spins, and are converged to about 5%, except beside narrow peaks and in dips. Those at the Fermi level are averaged over about 0.1 eV, so beside a steep edge they take in its tail.", "The rest of the states lies in shells that aren't named, such as most elements' outer s, or in no orbital, as between the atoms. Most metals' empty p shells aren't projected on, so their neighbours' counts and shares take in part of that weight.", "The remaining notes are on the crystal's structure and ground state.", "r²SCAN puts the magnetic metals Cr, Fe and Co too low in energy beside many of their compounds, so one that has been made can seem unstable, most of all where that element is among its competing phases.", "r²SCAN can give a metal moments that are too large, or that the real one lacks, and can choose the wrong order."], "values": {"filled_shells": {"Co 3d": {"electrons_per_atom": 7.5, "centre_eV": -3.05, "lower_mark_eV": -4.9, "upper_mark_eV": -0.6}, "Rh 4d": {"electrons_per_atom": 8.5, "centre_eV": -2.63, "lower_mark_eV": -5.1, "upper_mark_eV": -0.9}, "Zn 3d": {"electrons_per_atom": 10.0, "centre_eV": -7.22, "lower_mark_eV": -7.5, "upper_mark_eV": -6.2}, "Ga 4s": {"electrons_per_atom": 1.2, "centre_eV": -7.46, "lower_mark_eV": -9.1, "upper_mark_eV": -2.9}, "Ga 4p": {"electrons_per_atom": 2.3, "centre_eV": -4.05, "lower_mark_eV": -6.8, "upper_mark_eV": -1.3}}, "states_at_the_fermi_level_per_eV_per_atom": 0.32, "mean_states_per_eV_per_atom_in_ranges_from_the_fermi_level": {"−1.5 to 0 eV": 0.91, "−0.3 to 0 eV": 0.35, "0 to 0.3 eV": 0.31, "0 to 1.5 eV": 0.49}, "shares_at_the_fermi_level_percent": {"Rh 4d": 61, "Co 3d": 22, "Ga 4p": 8, "Ga 4s": 2, "the rest": 6}, "states_at_the_fermi_level_per_eV_per_atom_of_its_element": {"Co 3d": 0.57, "Rh 4d": 0.39, "Zn 3d": 0.01, "Ga 4s": 0.023, "Ga 4p": 0.1}}, "structure": {"cell": {"a": 4.228, "c": 5.936}, "sites": [["Co", "1a", 0, 0, 0], ["Rh", "4i", 0, 0.5, 0.2477], ["Zn", "1d", 0.5, 0.5, 0.5], ["Ga", "1b", 0, 0, 0.5], ["Ga", "1c", 0.5, 0.5, 0]], "relaxed_in": "r²SCAN", "starting_structure": "a calculated one from the Open Quantum Materials Database"}, "ground_state": {"method": "r²SCAN", "program": "our DFT code", "energy_above_hull_meV_per_atom": 18, "magnetic_order": "ferromagnetic"}, "notes_on_the_results": {"notes": ["Within 1.5 eV of the Fermi level the density of states, per eV and atom and averaged over about 0.1 eV, is highest (1.40) at the lower end of that range. Within 1.5 eV of the Fermi level it is lowest (0.26) at +0.35 eV."]}, "run_times": {"this_property": ["Our DFT code, r²SCAN single point with density of states (8 atoms, 486 k-points, 2,816-point k-mesh for the density of states, spin-polarised): 31 s on 16 vCPUs (AMD EPYC)."]}}